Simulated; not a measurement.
{"material": "amorphous Hf₈₀Y₁₁Ti₉ oxide", "nominal_atomic_percent": {"Hf": 27.16, "O": 66.04, "Ti": 3.06, "Y": 3.74}, "how_its_cells_were_made": "The learned potential PET-MAD-S 1.6 cooled 6 melts of about 101 atoms (starting temperature 4300 to 4500 K) at 94 to 99 K/ps, with its pressure corrected to DFT's, to 45% of their starting temperature, and then to 300 K in a few ps. VASP, in r²SCAN+rVV10 without spin, then relaxed each glass's atoms and volume at 0 K. Springs kept the hot anions from pairing. So fast a quench leaves more disorder than a real glass has, and the composition may really crystallise or unmix.", "cell": "Number 4 of 6. One cell's values scatter about the glass's.", "atoms_in_the_cell": {"Hf": 28, "O": 68, "Ti": 3, "Y": 4}, "structure": {"method": "A learned potential's quench, last relaxed in r²SCAN+rVV10 by our DFT code.", "cubic_cell_side_angstrom": 10.816, "positions_angstrom": {"Hf": [[5.3, 7.95, 0.91], [4.68, 5.41, 4.38], [4.05, 1.95, 3.43], [7.48, 6.35, 3.1], [3.18, 10.16, 1.79], [8.73, 8.99, 0.27], [6.51, 2.3, 8.5], [2.45, 7.42, 3.7], [0.85, 7.67, 9.04], [1.95, 2.2, 0.54], [10.45, 7.52, 5.87], [0.47, 4.4, 9.83], [8.68, 10.26, 7.4], [5.44, 6.1, 9.11], [1.35, 10.42, 5.11], [8.68, 4.34, 7.13], [7.34, 7.24, 6.57], [3.53, 3.59, 8.45], [3.49, 7.57, 6.73], [9.73, 3.46, 1.95], [2.65, 5.35, 1.04], [10.37, 7.02, 2.4], [4.17, 0.41, 6.63], [8.59, 5.94, 10.01], [6.06, 10.11, 9.55], [0.92, 1.45, 8.01], [0.14, 10.71, 1.83], [7.12, 1.91, 4.76]], "O": [[10.29, 9.59, 5.85], [0.87, 6.87, 7.25], [1.46, 6.83, 1.88], [0.68, 1.4, 5.9], [6.63, 6.17, 4.95], [9.73, 7.6, 9.85], [9.26, 5.32, 2.86], [2.45, 1.23, 2.36], [7.39, 5.87, 8.19], [8.73, 2.51, 3.62], [4.11, 9.61, 0.03], [7.13, 3.2, 6.3], [2.64, 1.36, 9.41], [4.44, 9.35, 6.11], [4.67, 2.26, 7.46], [7.43, 9.11, 5.58], [0.9, 9.67, 9.22], [6.03, 2.42, 3.03], [5.9, 7.99, 9.73], [0.55, 6.58, 4.24], [1.75, 10.74, 0.45], [9.98, 5.18, 8.55], [0.42, 3.21, 3.76], [2.89, 5.93, 5.53], [2.85, 8.26, 8.57], [4.36, 7.46, 4.58], [8.61, 0.75, 5.63], [8.49, 7.14, 1.24], [1.68, 9.52, 3.14], [5.38, 3.87, 9.43], [4.31, 6.24, 0.19], [1.74, 3.38, 7.49], [3.79, 8.29, 2.25], [0.03, 1.83, 1.4], [10.13, 3.48, 6.11], [8.99, 8.17, 7.34], [3.33, 5.65, 2.94], [1.48, 6.19, 10.19], [6.77, 5.66, 10.77], [10.45, 0.21, 3.79], [3.03, 0.7, 4.83], [5.45, 7.22, 7.28], [2.2, 10.8, 7.24], [1.93, 8.49, 5.5], [9.07, 10.79, 1.1], [8.99, 6.06, 5.96], [6.73, 9.57, 0.69], [5.48, 0.85, 5.09], [3.79, 5.5, 8.03], [6.36, 7.92, 2.65], [8.13, 3.31, 8.77], [5.98, 5.17, 2.71], [6.8, 0.39, 7.77], [7.95, 2.94, 1.15], [4.86, 0.1, 2.55], [9.94, 0.69, 8.08], [9.22, 8.11, 3.83], [6.18, 1.26, 10.28], [2.6, 3.91, 10.18], [3.76, 3.56, 4.68], [3.74, 3.25, 1.54], [1.02, 4.06, 1.17], [4.4, 10.43, 8.5], [9.71, 4.75, 0.26], [10.52, 8.77, 1.34], [8.08, 9.71, 9.3], [7.5, 10.7, 3.49], [0.41, 2.45, 9.75]], "Ti": [[8.82, 9.93, 4.43], [2.7, 10.14, 9.37], [10.21, 2.16, 4.78]], "Y": [[1.54, 4.23, 5.41], [5.92, 3.84, 0.94], [5.57, 9.42, 4.2], [7.11, 0.89, 1.54]]}}, "density": {"method": "The volume that VASP's r²SCAN+rVV10 gave after the learned potential's quench.", "known_error": "It was 4% from the measured density (root mean square) in 45 oxide glasses and dense films.", "g_per_cm3": 8.64}, "thermal_conductivity": {"method": "Calculated by the harmonic theory of Allen and Feldman, in r²SCAN+rVV10 without spin, by our plane-wave PAW DFT code. That relaxed the cell's atoms again at its volume, to 0.003 eV/Å, and found its force constants by perturbation theory, at 500 eV and Γ. They were interpolated to 4×4×4 wavevectors, with the long-ranged forces of the Born charges. A mode's diffusivity sums its couplings to the others by the heat flux, and we gave that sum's delta function a Gaussian's standard deviation of 1.1 meV, which is four spacings of the lower half of the modes. The modes have Bose–Einstein statistics, and the structure is frozen at every temperature. Anharmonicity, the long free paths of sound waves, any electrons' heat and a film's interfaces are left out.", "known_error": "It usually reads low, and it failed its check on films. For about 55 bulk oxide glasses at room temperature, it gave a median 0.8 of the measured value, and 0.65 to 1.1 for eight in ten. About a quarter of those were measured as diffusivities, which we multiplied by our own heat capacities. For 19 oxide and nitride films the median was 0.8 too, but that range was 0.5 to 1.6, and it predicted the changes between one laboratory's films no better than assuming none. In–Zn and In–Ga–Zn oxides read 0.45 to 0.75, and no oxide of Hf or Zr could be checked. Other temperatures are nearly unchecked, and the cold values can be much lower still, as Si₃N₄'s was at 100 K.", "at_300_k_w_per_m_k": 0.881, "along_x_y_and_z_at_300_k_w_per_m_k": [0.881, 0.893, 0.869], "by_temperature_w_per_m_k": {"100 K": 0.428, "150 K": 0.595, "200 K": 0.722, "250 K": 0.815, "300 K": 0.881, "400 K": 0.963, "500 K": 1.01, "600 K": 1.04}}, "dielectric_response": {"method": "Perturbation theory in r²SCAN+rVV10 by our DFT code, on a shifted 2×2×2 mesh, with the ions' part from the harmonic modes at Γ. One soft mode can dominate that part in a cell.", "known_error": "These weren't themselves checked against measurements. In 356 oxide cells both constants were a median 2% above those of a method in VASP, whose static constant erred by about 25% against measured oxides. That one was 1.6 to 1.8 times too high for five of nine films with much La or Zr, and only 0.4 to 0.6 of the four highest measured constants, those of Nb₂O₅, SrTa₂O₆, LaLuO₃ and a bismuth borate.", "electronic_dielectric_constant": 4.46, "static_dielectric_constant": 21.6, "mean_born_charges_e": {"Hf": 4.95, "O": -2.49, "Ti": 4.79, "Y": 4.02}}, "run_times": ["r²SCAN+rVV10 relaxation, perturbation theory with a field and Allen–Feldman sums in our DFT code (103 atoms): 1,012 s on 16 vCPUs (AMD EPYC)."]}